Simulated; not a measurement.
{"formula": "CsCu2ICl2", "space_group": "P2_1/m", "property": "band gap under pressure", "method": {"name": "r²SCAN+rVV10, from cells of slightly less and more volume with the shape and atoms relaxed, at 0 K", "program": "dft", "known_error": "In our tests of r²SCAN on nine mostly stiff crystals without moments, the gap's dE/d ln V was on average 1.0 eV from the measured one and its dE/dP 7 meV per GPa, though a soft crystal's error per GPa can be many times that."}, "notes": ["The slopes leave out spin–orbit coupling, which can change them.", "The remaining notes are on the crystal's structure and ground state.", "r²SCAN+rVV10 puts Cu's and Ag's filled d levels too high, so such a compound's gap is typically 1 to 2 eV too narrow, and can close."], "structure": {"cell": {"a": 7.481, "b": 5.538, "c": 8.487, "beta": 110.19}, "sites": [["Cs", "2e", 0.1654, 0.25, 0.3586], ["Cu", "4f", 0.3878, 0.5088, 0.8501], ["I", "2e", 0.7015, 0.25, 0.9151], ["Cl", "2e", 0.1226, 0.25, 0.7494], ["Cl", "2e", 0.6393, 0.25, 0.3839]], "relaxed_in": "r²SCAN+rVV10", "starting_structure": "a calculated one from the Materials Project"}, "values": {"gap_slope_with_pressure_meV_per_GPa": 81.1, "gap_slope_with_log_volume_eV": -1.46, "least_direct_gap_slope_with_log_volume_eV": -1.46, "hydrostatic_bulk_modulus_GPa": 18.0}, "ground_state": {"method": "r²SCAN+rVV10", "program": "dft", "energy_above_hull_meV_per_atom": 0, "band_gap_eV": 2.48, "band_gap_with_spin_orbit_eV": 2.44, "magnetic_order": "none"}, "notes_on_the_results": {"notes": ["With 2% less and more volume (steps of 0.02 in ln V), and the shape and atoms relaxed, the pressure changes by +0.39 and −0.34 GPa, which is a bulk modulus of 18.0 GPa. Each 1% of volume changes a by 0.39%, b by −0.01% and c by 0.71%, and the angles too.", "The r²SCAN+rVV10 gap changes by +29 meV when squeezed and by −29 meV when stretched, so dE/d ln V is −1.46 eV and dE/dP is 81.1 meV per GPa.", "The gap stays direct, so the least direct gap has nearly the same slope."]}, "run_times": {"this_property": ["r²SCAN+rVV10 relaxation in a fixed cell, 9 runs (12 atoms, 120 k-points): from 13 s (1 step) to 33 s (5 steps) on 16 vCPUs (AMD EPYC), summing to 3.5 min.", "r²SCAN+rVV10 single point with band energies, 3 runs (12 atoms, 36 k-points, bands at 49 k-points): 9 to 13 s each on 16 vCPUs (AMD EPYC), summing to 33 s.", "Together these used 64 vCPU-minutes."]}}